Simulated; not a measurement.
{"material": "amorphous AlDyO₃ on 4H-SiC", "family": "amorphous insulators on GaN and silicon carbide", "design": {"channel": "4H-SiC", "host": "Dy", "guest": "Al", "share": 0.5, "nitrogen": 0}, "what": "one periodic stack of amorphous AlDyO₃ and 4H-SiC(0001), with two interfaces", "formula": "Al20Dy20C120H24O72Si120", "method": "Quenched from the melt with the learned potential PET-MAD, and partly relaxed in r²SCAN (our DFT code) with the channel's inner planes held. The barriers use this stack's line-up, HSE06 edges for the channel, and dielectric-dependent PBE0 edges for the vibrating glass. The channel is two mirrored halves, whose backs are capped with hydrogen and face each other across a gap.", "check_against_measurements": {"summary": "Barriers for holes were compared with 18 photoemission values from three groups, mostly of simple oxides on GaN. A change of insulator within one group's values was 0.63 eV off, against 1.03 eV for predicting no change, but among the metal oxides alone it was hardly better than predicting no change. Barriers for electrons failed the same check (1.6 eV off, no better than no change), and oxynitrides, the interface's own dipole and the other properties are unchecked.", "properties": {"barrier for holes": {"bar": "missed, with an error in a change of 0.63 eV, where 0.5 was allowed and predicting no change gives 1.03", "least_change_taken_as_resolved": "0.65 eV"}}, "failed": {"barrier for electrons": "an error in a change of 1.63 eV, against a bar of 0.50 and 1.60 for predicting no change"}}, "known_limit": "Against 12 measured cases on GaN and SiC, ten of this method's conduction edges were within about 0.8 eV, as often high as low. MgO's was about 3 eV too low, and that of an oxide of Al and Ti 1.5 eV too high. So a change in the barrier for electrons between insulators was no better than predicting none. Where our DFT code holds a lanthanide's 4f shell in the core, it uses pslibrary's PAW files with an added f projector. That projector was set by agreement with VASP, so a repeat in VASP isn't wholly independent.", "caveats": ["The learned potential treated Dy as Y. DFT has Dy with its 4f shell in the core, so the edges leave out any 4f levels.", "By our own rule, a cell is partly crystallised if its cations' strongest Bragg peak is over half a perfect crystal's. Glassy ones have 0.15 to 0.4 of it, and some lie between.", "The hybrid's gaps of these glasses can miss those of real films by about 2 eV either way. Silica's is 9.9 eV against a measured 8.9 (Afanas'ev and Stesmans, 2000), and MgO's barriers on GaN are 2.3 eV for holes and 0.1 for electrons, against a measured 1.2 and 2.8 (Supardan and colleagues, 2019)."], "against_photoemission": "This very pair wasn't compared. In the check's Al₂O₃ on 4H-SiC, the insulator's conduction edge over the channel's valence edge is 0.82 eV below one group's measured value, and the barrier for holes is 0.71 eV above one group's measured value. In the check's Al₂Hf₂O₇ on 4H-SiC, the insulator's conduction edge over the channel's valence edge is 0.24 eV below one group's measured value, and the barrier for holes is 1.01 eV above one group's measured value. This design may miss by another amount.", "quench_ps": 13.8, "partly_crystallised": false, "strongest_bragg_peak_of_the_cations": 0.315, "barriers_ev": {"electrons": 0.365, "holes": 2.795}, "r2scan_gap_at_one_k_point_ev": 2.474, "largest_force_left_ev_angstrom": 0.097, "structure_from_learned_potential": {"lattice_angstrom": [[9.228, 5.328, 0.0], [-9.228, 5.328, 0.0], [0.0, 0.0, 44.945]], "sites_fractional": [["Si", 0.9976, 0.4995, 0.6084], ["Si", 0.1643, 0.8297, 0.6107], ["Si", 0.0045, 0.0046, 0.6101], ["Si", 0.167, 0.3405, 0.6087], ["Si", 0.3383, 0.6734, 0.6074], ["Si", 0.3329, 0.1695, 0.6117], ["Si", 0.4961, 0.5031, 0.6092], ["Si", 0.6659, 0.8378, 0.61], ["Si", 0.4961, 0.0004, 0.6093], ["Si", 0.6662, 0.3318, 0.6122], ["Si", 0.8325, 0.6711, 0.6107], ["Si", 0.836, 0.1728, 0.6101], ["C", 0.1663, 0.667, 0.5956], ["C", 0.3289, 0.0006, 0.5966], ["C", 0.1694, 0.1729, 0.5963], ["C", 0.3328, 0.5036, 0.5942], ["C", 0.5023, 0.8383, 0.5943], ["C", 0.501, 0.3355, 0.5974], ["C", 0.6653, 0.6699, 0.5964], ["C", 0.8353, 0.0038, 0.5968], ["C", 0.6666, 0.1679, 0.5965], ["C", 0.8306, 0.5011, 0.5968], ["C", 0.0012, 0.8352, 0.5962], ["C", 0.9993, 0.3352, 0.5948], ["Si", 0.1664, 0.667, 0.5535], ["Si", 0.3319, 0.0, 0.5542], ["Si", 0.1674, 0.1677, 0.5541], ["Si", 0.3332, 0.5003, 0.553], ["Si", 0.5008, 0.8343, 0.5531], ["Si", 0.5003, 0.3334, 0.5545], ["Si", 0.6664, 0.6673, 0.5541], ["Si", 0.8335, 0.0007, 0.5542], ["Si", 0.6668, 0.167, 0.5541], ["Si", 0.8321, 0.4999, 0.5542], ["Si", 0.0005, 0.8336, 0.5541], ["Si", 0.9996, 0.3333, 0.5532], ["C", 0.1667, 0.5, 0.5398], ["C", 0.3333, 0.8333, 0.5398], ["C", 0.1667, 1.0, 0.5398], ["C", 0.3333, 0.3333, 0.5398], ["C", 0.5, 0.6667, 0.5398], ["C", 0.5, 0.1667, 0.5398], ["C", 0.6667, 0.5, 0.5398], ["C", 0.8333, 0.8333, 0.5398], ["C", 0.6667, 1.0, 0.5398], ["C", 0.8333, 0.3333, 0.5398], ["C", 0.0, 0.6667, 0.5398], ["C", 0.0, 0.1667, 0.5398], ["Si", 0.1667, 0.5, 0.4977], ["Si", 0.3333, 0.8333, 0.4977], ["Si", 0.1667, 1.0, 0.4977], ["Si", 0.3333, 0.3333, 0.4977], ["Si", 0.5, 0.6667, 0.4977], ["Si", 0.5, 0.1667, 0.4977], ["Si", 0.6667, 0.5, 0.4977], ["Si", 0.8333, 0.8333, 0.4977], ["Si", 0.6667, 1.0, 0.4977], ["Si", 0.8333, 0.3333, 0.4977], ["Si", 0.0, 0.6667, 0.4977], ["Si", 0.0, 0.1667, 0.4977], ["C", 0.1667, 0.6667, 0.4837], ["C", 0.3333, 0.0, 0.4837], ["C", 0.1667, 0.1667, 0.4837], ["C", 0.3333, 0.5, 0.4837], ["C", 0.5, 0.8333, 0.4837], ["C", 0.5, 0.3333, 0.4837], ["C", 0.6667, 0.6667, 0.4837], ["C", 0.8333, 0.0, 0.4837], ["C", 0.6667, 0.1667, 0.4837], ["C", 0.8333, 0.5, 0.4837], ["C", 0.0, 0.8333, 0.4837], ["C", 0.0, 0.3333, 0.4837], ["Si", 0.1667, 0.6667, 0.4417], ["Si", 0.3333, 0.0, 0.4417], ["Si", 0.1667, 0.1667, 0.4417], ["Si", 0.3333, 0.5, 0.4417], ["Si", 0.5, 0.8333, 0.4417], ["Si", 0.5, 0.3333, 0.4417], ["Si", 0.6667, 0.6667, 0.4417], ["Si", 0.8333, 0.0, 0.4417], ["Si", 0.6667, 0.1667, 0.4417], ["Si", 0.8333, 0.5, 0.4417], ["Si", 0.0, 0.8333, 0.4417], ["Si", 0.0, 0.3333, 0.4417], ["C", 1.0, 0.5, 0.4278], ["C", 0.1667, 0.8333, 0.4278], ["C", 0.0, 0.0, 0.4278], ["C", 0.1667, 0.3333, 0.4278], ["C", 0.3333, 0.6667, 0.4278], ["C", 0.3333, 0.1667, 0.4278], ["C", 0.5, 0.5, 0.4278], ["C", 0.6667, 0.8333, 0.4278], ["C", 0.5, 1.0, 0.4278], ["C", 0.6667, 0.3333, 0.4278], ["C", 0.8333, 0.6667, 0.4278], ["C", 0.8333, 0.1667, 0.4278], ["Si", 1.0, 0.5, 0.3856], ["Si", 0.1667, 0.8333, 0.3856], ["Si", 0.0, 0.0, 0.3856], ["Si", 0.1667, 0.3333, 0.3856], ["Si", 0.3333, 0.6667, 0.3856], ["Si", 0.3333, 0.1667, 0.3856], ["Si", 0.5, 0.5, 0.3856], ["Si", 0.6667, 0.8333, 0.3856], ["Si", 0.5, 1.0, 0.3856], ["Si", 0.6667, 0.3333, 0.3856], ["Si", 0.8333, 0.6667, 0.3856], ["Si", 0.8333, 0.1667, 0.3856], ["C", 0.1667, 0.6667, 0.3716], ["C", 0.3333, 0.0, 0.3716], ["C", 0.1667, 0.1667, 0.3716], ["C", 0.3333, 0.5, 0.3716], ["C", 0.5, 0.8333, 0.3716], ["C", 0.5, 0.3333, 0.3716], ["C", 0.6667, 0.6667, 0.3716], ["C", 0.8333, 0.0, 0.3716], ["C", 0.6667, 0.1667, 0.3716], ["C", 0.8333, 0.5, 0.3716], ["C", 0.0, 0.8333, 0.3716], ["C", 0.0, 0.3333, 0.3716], ["H", 0.1667, 0.6667, 0.3478], ["H", 0.3333, 0.0, 0.3478], ["H", 0.1667, 0.1667, 0.3478], ["H", 0.3333, 0.5, 0.3478], ["H", 0.5, 0.8333, 0.3478], ["H", 0.5, 0.3333, 0.3478], ["H", 0.6667, 0.6667, 0.3478], ["H", 0.8333, 0.0, 0.3478], ["H", 0.6667, 0.1667, 0.3478], ["H", 0.8333, 0.5, 0.3478], ["H", 0.0, 0.8333, 0.3478], ["H", 0.0, 0.3333, 0.3478], ["Si", 0.0008, 0.4964, 0.9986], ["Si", 0.1698, 0.836, 0.0001], ["Si", 0.0008, 0.0013, 0.9995], ["Si", 0.1699, 0.3334, 0.9981], ["Si", 0.3369, 0.6709, 0.9992], ["Si", 0.332, 0.1618, 0.0011], ["Si", 0.5025, 0.5069, 0.0019], ["Si", 0.6676, 0.8355, 0.0009], ["Si", 0.5024, 0.0015, 0.0009], ["Si", 0.6663, 0.3318, 0.999], ["Si", 0.8324, 0.6701, 0.9988], ["Si", 0.8303, 0.1666, 0.9988], ["C", 0.1667, 0.6661, 0.0129], ["C", 0.3355, 0.9991, 0.0149], ["C", 0.168, 0.1673, 0.0137], ["C", 0.3327, 0.5022, 0.0135], ["C", 0.5013, 0.8352, 0.0144], ["C", 0.4998, 0.3346, 0.0132], ["C", 0.669, 0.6705, 0.0152], ["C", 0.8341, 0.0024, 0.0134], ["C", 0.6671, 0.1677, 0.0143], ["C", 0.8341, 0.5007, 0.0121], ["C", 0.0017, 0.8342, 0.0133], ["C", 0.0004, 0.3308, 0.0129], ["Si", 0.1665, 0.6663, 0.0555], ["Si", 0.3336, 0.9996, 0.0565], ["Si", 0.1667, 0.167, 0.0558], ["Si", 0.3326, 0.5003, 0.0558], ["Si", 0.5, 0.8334, 0.0562], ["Si", 0.5001, 0.3335, 0.0558], ["Si", 0.6674, 0.6676, 0.0565], ["Si", 0.8336, 0.0008, 0.0557], ["Si", 0.6671, 0.167, 0.0561], ["Si", 0.8336, 0.5002, 0.0551], ["Si", 0.0002, 0.8333, 0.0556], ["Si", 1.0, 0.3327, 0.0553], ["C", 0.1667, 0.5, 0.0699], ["C", 0.3333, 0.8333, 0.0699], ["C", 0.1667, 1.0, 0.0699], ["C", 0.3333, 0.3333, 0.0699], ["C", 0.5, 0.6667, 0.0699], ["C", 0.5, 0.1667, 0.0699], ["C", 0.6667, 0.5, 0.0699], ["C", 0.8333, 0.8333, 0.0699], ["C", 0.6667, 1.0, 0.0699], ["C", 0.8333, 0.3333, 0.0699], ["C", 0.0, 0.6667, 0.0699], ["C", 0.0, 0.1667, 0.0699], ["Si", 0.1667, 0.5, 0.112], ["Si", 0.3333, 0.8333, 0.112], ["Si", 0.1667, 1.0, 0.112], ["Si", 0.3333, 0.3333, 0.112], ["Si", 0.5, 0.6667, 0.112], ["Si", 0.5, 0.1667, 0.112], ["Si", 0.6667, 0.5, 0.112], ["Si", 0.8333, 0.8333, 0.112], ["Si", 0.6667, 1.0, 0.112], ["Si", 0.8333, 0.3333, 0.112], ["Si", 0.0, 0.6667, 0.112], ["Si", 0.0, 0.1667, 0.112], ["C", 0.1667, 0.6667, 0.1261], ["C", 0.3333, 0.0, 0.1261], ["C", 0.1667, 0.1667, 0.1261], ["C", 0.3333, 0.5, 0.1261], ["C", 0.5, 0.8333, 0.1261], ["C", 0.5, 0.3333, 0.1261], ["C", 0.6667, 0.6667, 0.1261], ["C", 0.8333, 0.0, 0.1261], ["C", 0.6667, 0.1667, 0.1261], ["C", 0.8333, 0.5, 0.1261], ["C", 0.0, 0.8333, 0.1261], ["C", 0.0, 0.3333, 0.1261], ["Si", 0.1667, 0.6667, 0.1681], ["Si", 0.3333, 0.0, 0.1681], ["Si", 0.1667, 0.1667, 0.1681], ["Si", 0.3333, 0.5, 0.1681], ["Si", 0.5, 0.8333, 0.1681], ["Si", 0.5, 0.3333, 0.1681], ["Si", 0.6667, 0.6667, 0.1681], ["Si", 0.8333, 0.0, 0.1681], ["Si", 0.6667, 0.1667, 0.1681], ["Si", 0.8333, 0.5, 0.1681], ["Si", 0.0, 0.8333, 0.1681], ["Si", 0.0, 0.3333, 0.1681], ["C", 1.0, 0.5, 0.1819], ["C", 0.1667, 0.8333, 0.1819], ["C", 0.0, 0.0, 0.1819], ["C", 0.1667, 0.3333, 0.1819], ["C", 0.3333, 0.6667, 0.1819], ["C", 0.3333, 0.1667, 0.1819], ["C", 0.5, 0.5, 0.1819], ["C", 0.6667, 0.8333, 0.1819], ["C", 0.5, 1.0, 0.1819], ["C", 0.6667, 0.3333, 0.1819], ["C", 0.8333, 0.6667, 0.1819], ["C", 0.8333, 0.1667, 0.1819], ["Si", 1.0, 0.5, 0.2241], ["Si", 0.1667, 0.8333, 0.2241], ["Si", 0.0, 0.0, 0.2241], ["Si", 0.1667, 0.3333, 0.2241], ["Si", 0.3333, 0.6667, 0.2241], ["Si", 0.3333, 0.1667, 0.2241], ["Si", 0.5, 0.5, 0.2241], ["Si", 0.6667, 0.8333, 0.2241], ["Si", 0.5, 1.0, 0.2241], ["Si", 0.6667, 0.3333, 0.2241], ["Si", 0.8333, 0.6667, 0.2241], ["Si", 0.8333, 0.1667, 0.2241], ["C", 0.1667, 0.6667, 0.2381], ["C", 0.3333, 0.0, 0.2381], ["C", 0.1667, 0.1667, 0.2381], ["C", 0.3333, 0.5, 0.2381], ["C", 0.5, 0.8333, 0.2381], ["C", 0.5, 0.3333, 0.2381], ["C", 0.6667, 0.6667, 0.2381], ["C", 0.8333, 0.0, 0.2381], ["C", 0.6667, 0.1667, 0.2381], ["C", 0.8333, 0.5, 0.2381], ["C", 0.0, 0.8333, 0.2381], ["C", 0.0, 0.3333, 0.2381], ["H", 0.1667, 0.6667, 0.2619], ["H", 0.3333, 0.0, 0.2619], ["H", 0.1667, 0.1667, 0.2619], ["H", 0.3333, 0.5, 0.2619], ["H", 0.5, 0.8333, 0.2619], ["H", 0.5, 0.3333, 0.2619], ["H", 0.6667, 0.6667, 0.2619], ["H", 0.8333, 0.0, 0.2619], ["H", 0.6667, 0.1667, 0.2619], ["H", 0.8333, 0.5, 0.2619], ["H", 0.0, 0.8333, 0.2619], ["H", 0.0, 0.3333, 0.2619], ["O", 0.1749, 0.3323, 0.9618], ["O", 0.42, 0.7586, 0.8687], ["Dy", 0.3856, 0.5528, 0.8866], ["Al", 0.0126, 0.3476, 0.6703], ["O", 0.0326, 0.5957, 0.8181], ["O", 0.3732, 0.8184, 0.8089], ["Dy", 0.8072, 0.4286, 0.7997], ["Dy", 0.7692, 0.4623, 0.7243], ["Dy", 0.5358, 0.7858, 0.8268], ["Al", 0.6918, 0.2112, 0.6784], ["Al", 0.5094, 0.8372, 0.9406], ["O", 0.7046, 0.9179, 0.7915], ["Dy", 0.4585, 0.0519, 0.8182], ["O", 0.7328, 0.5943, 0.8053], ["O", 0.299, 0.6998, 0.7461], ["O", 0.6541, 0.8276, 0.964], ["O", 0.0024, 0.1093, 0.9055], ["O", 0.6608, 0.531, 0.9174], ["O", 0.1891, 0.8504, 0.9635], ["O", 0.6512, 0.3101, 0.9628], ["O", 0.1432, 0.4107, 0.7409], ["Al", 0.4671, 0.9332, 0.8845], ["O", 0.332, 0.1702, 0.6482], ["O", 0.0355, 0.0193, 0.7721], ["Al", 0.7088, 0.0567, 0.7687], ["Al", 0.8324, 0.6467, 0.9025], ["Al", 0.1982, 0.0805, 0.7908], ["O", 0.3561, 0.8626, 0.9179], ["O", 0.024, 0.2177, 0.6946], ["O", 0.6228, 0.988, 0.913], ["O", 0.359, 0.478, 0.6991], ["O", 0.8697, 0.3403, 0.6989], ["O", 0.5142, 0.5249, 0.9655], ["Al", 0.4165, 0.8639, 0.7259], ["Dy", 0.4675, 0.3379, 0.9383], ["Al", 0.8458, 0.7059, 0.6845], ["O", 0.4666, 0.5016, 0.6452], ["O", 0.3582, 0.6858, 0.6439], ["O", 0.857, 0.8213, 0.911], ["Dy", 0.1862, 0.7308, 0.783], ["Dy", 0.4763, 0.3644, 0.6813], ["Al", 0.7759, 0.1599, 0.835], ["O", 0.5033, 0.5619, 0.8387], ["O", 0.6599, 0.8508, 0.6467], ["O", 0.7052, 0.1686, 0.7994], ["O", 0.5391, 0.7031, 0.918], ["O", 0.7556, 0.8088, 0.8484], ["O", 0.833, 0.6813, 0.6462], ["Dy", 0.2421, 0.1178, 0.8744], ["Dy", 0.7865, 0.9648, 0.8861], ["O", 0.4829, 0.9861, 0.645], ["O", 0.9027, 0.1106, 0.8429], ["Dy", 0.0044, 0.5274, 0.8648], ["O", 0.1691, 0.3718, 0.6453], ["O", 0.3089, 0.2491, 0.7737], ["O", 0.8176, 0.3332, 0.8466], ["O", 0.8559, 0.1992, 0.647], ["Dy", 0.1564, 0.6672, 0.9339], ["Dy", 0.4323, 0.1434, 0.7408], ["O", 0.9246, 0.4635, 0.7576], ["Al", 0.0825, 0.6399, 0.6705], ["O", 0.0104, 0.4881, 0.9621], ["O", 0.6194, 0.0156, 0.8521], ["O", 0.3159, 0.9422, 0.7127], ["Dy", 0.1213, 0.1965, 0.7365], ["Dy", 0.6289, 0.3071, 0.8782], ["Al", 0.2764, 0.5636, 0.7195], ["O", 0.8151, 0.6821, 0.9632], ["O", 0.6611, 0.3143, 0.6488], ["O", 0.1526, 0.0587, 0.8286], ["Dy", 0.0031, 0.299, 0.9309], ["Dy", 0.9056, 0.9555, 0.8125], ["O", 0.681, 0.5691, 0.6994], ["O", 0.5067, 0.0007, 0.9633], ["O", 0.8725, 0.1646, 0.75], ["O", 0.9974, 0.0049, 0.9639], ["Al", 0.6636, 0.1714, 0.938], ["O", 0.2894, 0.1822, 0.7106], ["O", 0.3334, 0.1424, 0.9647], ["O", 0.1549, 0.8046, 0.6481], ["O", 0.1522, 0.4926, 0.898], ["O", 0.9389, 0.8866, 0.698], ["O", 0.3516, 0.694, 0.9626], ["O", 0.9688, 0.6487, 0.6968], ["O", 0.4408, 0.7626, 0.6982], ["Al", 0.5219, 0.8724, 0.6667], ["O", 0.7776, 0.5577, 0.866], ["O", 0.1638, 0.5411, 0.6865], ["O", 0.1851, 0.9975, 0.9156], ["O", 0.3962, 0.0386, 0.8653], ["Al", 0.017, 0.9743, 0.9276], ["O", 0.591, 0.2592, 0.7045], ["Dy", 0.4984, 0.4141, 0.7975], ["Al", 0.3235, 0.5269, 0.6637], ["Al", 0.6596, 0.673, 0.9436], ["O", 0.3836, 0.3346, 0.8912], ["O", 0.9967, 0.4916, 0.6452], ["Al", 0.6971, 0.6253, 0.8416], ["O", 0.9996, 0.656, 0.9015], ["O", 0.8124, 0.1689, 0.9619], ["O", 0.617, 0.3623, 0.7645], ["O", 0.0149, 0.0114, 0.6459], ["O", 0.6559, 0.0337, 0.6877], ["O", 0.7919, 0.2856, 0.9082], ["O", 0.288, 0.9855, 0.7822], ["Al", 0.9552, 0.3412, 0.7355], ["Al", 0.332, 0.002, 0.9394], ["O", 0.5441, 0.0031, 0.7501], ["Dy", 0.8529, 0.0128, 0.6777], ["Dy", 0.1804, 0.9903, 0.6804], ["O", 0.5384, 0.2898, 0.8291], ["O", 0.4997, 0.1599, 0.9183]]}, "structure_after_r2scan": {"lattice_angstrom": [[9.228, 5.328, 0.0], [-9.228, 5.328, 0.0], [0.0, 0.0, 44.945]], "sites_fractional": [["Si", 0.9975, 0.4982, 0.6086], ["Si", 0.1639, 0.8274, 0.6106], ["Si", 0.0042, 0.0029, 0.6101], ["Si", 0.1671, 0.3392, 0.6089], ["Si", 0.3375, 0.6715, 0.6075], ["Si", 0.3323, 0.1676, 0.6116], ["Si", 0.496, 0.5016, 0.6096], ["Si", 0.6656, 0.8362, 0.6097], ["Si", 0.4962, 0.9991, 0.6094], ["Si", 0.6659, 0.3304, 0.6121], ["Si", 0.8321, 0.6696, 0.6111], ["Si", 0.8357, 0.1711, 0.6097], ["C", 0.166, 0.6652, 0.5956], ["C", 0.3289, 0.999, 0.5968], ["C", 0.1688, 0.1715, 0.5964], ["C", 0.3328, 0.5023, 0.5945], ["C", 0.5015, 0.8368, 0.5944], ["C", 0.5007, 0.3343, 0.5975], ["C", 0.6652, 0.6681, 0.5967], ["C", 0.8351, 0.0024, 0.5967], ["C", 0.6663, 0.1665, 0.5965], ["C", 0.8308, 0.5003, 0.5971], ["C", 0.0007, 0.8336, 0.5964], ["C", 0.9995, 0.3342, 0.5949], ["Si", 0.1664, 0.6665, 0.5535], ["Si", 0.3318, 0.9997, 0.5543], ["Si", 0.1674, 0.1677, 0.5541], ["Si", 0.3332, 0.5001, 0.5531], ["Si", 0.5006, 0.834, 0.5532], ["Si", 0.5003, 0.3333, 0.5546], ["Si", 0.6663, 0.6668, 0.5542], ["Si", 0.8336, 0.0005, 0.5541], ["Si", 0.6667, 0.1666, 0.5541], ["Si", 0.8322, 0.4998, 0.5544], ["Si", 0.0004, 0.8333, 0.5542], ["Si", 0.9998, 0.3332, 0.5533], ["C", 0.1667, 0.5, 0.5398], ["C", 0.3333, 0.8333, 0.5398], ["C", 0.1667, 1.0, 0.5398], ["C", 0.3333, 0.3333, 0.5398], ["C", 0.5, 0.6667, 0.5398], ["C", 0.5, 0.1667, 0.5398], ["C", 0.6667, 0.5, 0.5398], ["C", 0.8333, 0.8333, 0.5398], ["C", 0.6667, 1.0, 0.5398], ["C", 0.8333, 0.3333, 0.5398], ["C", 0.0, 0.6667, 0.5398], ["C", 0.0, 0.1667, 0.5398], ["Si", 0.1667, 0.5, 0.4977], ["Si", 0.3333, 0.8333, 0.4977], ["Si", 0.1667, 1.0, 0.4977], ["Si", 0.3333, 0.3333, 0.4977], ["Si", 0.5, 0.6667, 0.4977], ["Si", 0.5, 0.1667, 0.4977], ["Si", 0.6667, 0.5, 0.4977], ["Si", 0.8333, 0.8333, 0.4977], ["Si", 0.6667, 1.0, 0.4977], ["Si", 0.8333, 0.3333, 0.4977], ["Si", 0.0, 0.6667, 0.4977], ["Si", 0.0, 0.1667, 0.4977], ["C", 0.1667, 0.6667, 0.4837], ["C", 0.3333, 0.0, 0.4837], ["C", 0.1667, 0.1667, 0.4837], ["C", 0.3333, 0.5, 0.4837], ["C", 0.5, 0.8333, 0.4837], ["C", 0.5, 0.3333, 0.4837], ["C", 0.6667, 0.6667, 0.4837], ["C", 0.8333, 0.0, 0.4837], ["C", 0.6667, 0.1667, 0.4837], ["C", 0.8333, 0.5, 0.4837], ["C", 0.0, 0.8333, 0.4837], ["C", 0.0, 0.3333, 0.4837], ["Si", 0.1667, 0.6667, 0.4417], ["Si", 0.3333, 0.0, 0.4417], ["Si", 0.1667, 0.1667, 0.4417], ["Si", 0.3333, 0.5, 0.4417], ["Si", 0.5, 0.8333, 0.4417], ["Si", 0.5, 0.3333, 0.4417], ["Si", 0.6667, 0.6667, 0.4417], ["Si", 0.8333, 0.0, 0.4417], ["Si", 0.6667, 0.1667, 0.4417], ["Si", 0.8333, 0.5, 0.4417], ["Si", 0.0, 0.8333, 0.4417], ["Si", 0.0, 0.3333, 0.4417], ["C", 1.0, 0.5, 0.4278], ["C", 0.1667, 0.8333, 0.4278], ["C", 0.0, 0.0, 0.4278], ["C", 0.1667, 0.3333, 0.4278], ["C", 0.3333, 0.6667, 0.4278], ["C", 0.3333, 0.1667, 0.4278], ["C", 0.5, 0.5, 0.4278], ["C", 0.6667, 0.8333, 0.4278], ["C", 0.5, 1.0, 0.4278], ["C", 0.6667, 0.3333, 0.4278], ["C", 0.8333, 0.6667, 0.4278], ["C", 0.8333, 0.1667, 0.4278], ["Si", 1.0, 0.5, 0.3856], ["Si", 0.1667, 0.8333, 0.3856], ["Si", 0.0, 0.0, 0.3856], ["Si", 0.1667, 0.3333, 0.3856], ["Si", 0.3333, 0.6667, 0.3856], ["Si", 0.3333, 0.1667, 0.3856], ["Si", 0.5, 0.5, 0.3856], ["Si", 0.6667, 0.8333, 0.3856], ["Si", 0.5, 1.0, 0.3856], ["Si", 0.6667, 0.3333, 0.3856], ["Si", 0.8333, 0.6667, 0.3856], ["Si", 0.8333, 0.1667, 0.3856], ["C", 0.1667, 0.6667, 0.3716], ["C", 0.3333, 0.0, 0.3716], ["C", 0.1667, 0.1667, 0.3716], ["C", 0.3333, 0.5, 0.3716], ["C", 0.5, 0.8333, 0.3716], ["C", 0.5, 0.3333, 0.3716], ["C", 0.6667, 0.6667, 0.3716], ["C", 0.8333, 0.0, 0.3716], ["C", 0.6667, 0.1667, 0.3716], ["C", 0.8333, 0.5, 0.3716], ["C", 0.0, 0.8333, 0.3716], ["C", 0.0, 0.3333, 0.3716], ["H", 0.1667, 0.6667, 0.3478], ["H", 0.3333, 0.0, 0.3478], ["H", 0.1667, 0.1667, 0.3478], ["H", 0.3333, 0.5, 0.3478], ["H", 0.5, 0.8333, 0.3478], ["H", 0.5, 0.3333, 0.3478], ["H", 0.6667, 0.6667, 0.3478], ["H", 0.8333, 0.0, 0.3478], ["H", 0.6667, 0.1667, 0.3478], ["H", 0.8333, 0.5, 0.3478], ["H", 0.0, 0.8333, 0.3478], ["H", 0.0, 0.3333, 0.3478], ["Si", 1.0, 0.4941, 0.9986], ["Si", 0.1688, 0.8327, 0.0], ["Si", 0.0001, 0.9985, 0.9993], ["Si", 0.1689, 0.331, 0.9984], ["Si", 0.3361, 0.668, 0.9995], ["Si", 0.331, 0.1587, 0.0009], ["Si", 0.5008, 0.5027, 0.0019], ["Si", 0.6666, 0.8322, 0.001], ["Si", 0.5016, 0.9987, 0.001], ["Si", 0.6656, 0.3294, 0.9991], ["Si", 0.8312, 0.6675, 0.9989], ["Si", 0.8296, 0.1641, 0.9991], ["C", 0.1661, 0.6637, 0.0129], ["C", 0.3347, 0.9964, 0.0148], ["C", 0.1672, 0.1646, 0.0135], ["C", 0.3321, 0.4997, 0.0136], ["C", 0.5009, 0.833, 0.0145], ["C", 0.4988, 0.3314, 0.0132], ["C", 0.6675, 0.6673, 0.0152], ["C", 0.8335, 0.9997, 0.0132], ["C", 0.6663, 0.1654, 0.0143], ["C", 0.8333, 0.4986, 0.012], ["C", 0.001, 0.8319, 0.0132], ["C", 0.9996, 0.3288, 0.013], ["Si", 0.1662, 0.6658, 0.0555], ["Si", 0.3334, 0.9991, 0.0564], ["Si", 0.1666, 0.1664, 0.0557], ["Si", 0.3325, 0.4999, 0.0558], ["Si", 0.4999, 0.8331, 0.0562], ["Si", 0.4998, 0.3328, 0.0558], ["Si", 0.6671, 0.6671, 0.0565], ["Si", 0.8335, 0.0002, 0.0557], ["Si", 0.6668, 0.1665, 0.0561], ["Si", 0.8334, 0.4998, 0.0551], ["Si", 0.0001, 0.8329, 0.0555], ["Si", 0.9998, 0.3322, 0.0554], ["C", 0.1667, 0.5, 0.0699], ["C", 0.3333, 0.8333, 0.0699], ["C", 0.1667, 1.0, 0.0699], ["C", 0.3333, 0.3333, 0.0699], ["C", 0.5, 0.6667, 0.0699], ["C", 0.5, 0.1667, 0.0699], ["C", 0.6667, 0.5, 0.0699], ["C", 0.8333, 0.8333, 0.0699], ["C", 0.6667, 1.0, 0.0699], ["C", 0.8333, 0.3333, 0.0699], ["C", 0.0, 0.6667, 0.0699], ["C", 0.0, 0.1667, 0.0699], ["Si", 0.1667, 0.5, 0.112], ["Si", 0.3333, 0.8333, 0.112], ["Si", 0.1667, 1.0, 0.112], ["Si", 0.3333, 0.3333, 0.112], ["Si", 0.5, 0.6667, 0.112], ["Si", 0.5, 0.1667, 0.112], ["Si", 0.6667, 0.5, 0.112], ["Si", 0.8333, 0.8333, 0.112], ["Si", 0.6667, 1.0, 0.112], ["Si", 0.8333, 0.3333, 0.112], ["Si", 0.0, 0.6667, 0.112], ["Si", 0.0, 0.1667, 0.112], ["C", 0.1667, 0.6667, 0.1261], ["C", 0.3333, 0.0, 0.1261], ["C", 0.1667, 0.1667, 0.1261], ["C", 0.3333, 0.5, 0.1261], ["C", 0.5, 0.8333, 0.1261], ["C", 0.5, 0.3333, 0.1261], ["C", 0.6667, 0.6667, 0.1261], ["C", 0.8333, 0.0, 0.1261], ["C", 0.6667, 0.1667, 0.1261], ["C", 0.8333, 0.5, 0.1261], ["C", 0.0, 0.8333, 0.1261], ["C", 0.0, 0.3333, 0.1261], ["Si", 0.1667, 0.6667, 0.1681], ["Si", 0.3333, 0.0, 0.1681], ["Si", 0.1667, 0.1667, 0.1681], ["Si", 0.3333, 0.5, 0.1681], ["Si", 0.5, 0.8333, 0.1681], ["Si", 0.5, 0.3333, 0.1681], ["Si", 0.6667, 0.6667, 0.1681], ["Si", 0.8333, 0.0, 0.1681], ["Si", 0.6667, 0.1667, 0.1681], ["Si", 0.8333, 0.5, 0.1681], ["Si", 0.0, 0.8333, 0.1681], ["Si", 0.0, 0.3333, 0.1681], ["C", 1.0, 0.5, 0.1819], ["C", 0.1667, 0.8333, 0.1819], ["C", 0.0, 0.0, 0.1819], ["C", 0.1667, 0.3333, 0.1819], ["C", 0.3333, 0.6667, 0.1819], ["C", 0.3333, 0.1667, 0.1819], ["C", 0.5, 0.5, 0.1819], ["C", 0.6667, 0.8333, 0.1819], ["C", 0.5, 1.0, 0.1819], ["C", 0.6667, 0.3333, 0.1819], ["C", 0.8333, 0.6667, 0.1819], ["C", 0.8333, 0.1667, 0.1819], ["Si", 1.0, 0.5, 0.2241], ["Si", 0.1667, 0.8333, 0.2241], ["Si", 0.0, 0.0, 0.2241], ["Si", 0.1667, 0.3333, 0.2241], ["Si", 0.3333, 0.6667, 0.2241], ["Si", 0.3333, 0.1667, 0.2241], ["Si", 0.5, 0.5, 0.2241], ["Si", 0.6667, 0.8333, 0.2241], ["Si", 0.5, 1.0, 0.2241], ["Si", 0.6667, 0.3333, 0.2241], ["Si", 0.8333, 0.6667, 0.2241], ["Si", 0.8333, 0.1667, 0.2241], ["C", 0.1667, 0.6667, 0.2381], ["C", 0.3333, 0.0, 0.2381], ["C", 0.1667, 0.1667, 0.2381], ["C", 0.3333, 0.5, 0.2381], ["C", 0.5, 0.8333, 0.2381], ["C", 0.5, 0.3333, 0.2381], ["C", 0.6667, 0.6667, 0.2381], ["C", 0.8333, 0.0, 0.2381], ["C", 0.6667, 0.1667, 0.2381], ["C", 0.8333, 0.5, 0.2381], ["C", 0.0, 0.8333, 0.2381], ["C", 0.0, 0.3333, 0.2381], ["H", 0.1667, 0.6667, 0.2619], ["H", 0.3333, 0.0, 0.2619], ["H", 0.1667, 0.1667, 0.2619], ["H", 0.3333, 0.5, 0.2619], ["H", 0.5, 0.8333, 0.2619], ["H", 0.5, 0.3333, 0.2619], ["H", 0.6667, 0.6667, 0.2619], ["H", 0.8333, 0.0, 0.2619], ["H", 0.6667, 0.1667, 0.2619], ["H", 0.8333, 0.5, 0.2619], ["H", 0.0, 0.8333, 0.2619], ["H", 0.0, 0.3333, 0.2619], ["O", 0.1728, 0.3293, 0.9621], ["O", 0.4212, 0.7439, 0.8688], ["Dy", 0.3855, 0.5399, 0.8874], ["Al", 0.0109, 0.3429, 0.6698], ["O", 0.0282, 0.5747, 0.8182], ["O", 0.3685, 0.7957, 0.8094], ["Dy", 0.804, 0.4081, 0.7992], ["Dy", 0.7667, 0.4481, 0.724], ["Dy", 0.5343, 0.7662, 0.8271], ["Al", 0.6881, 0.2024, 0.6772], ["Al", 0.5081, 0.8303, 0.9408], ["O", 0.702, 0.9004, 0.7918], ["Dy", 0.4589, 0.0323, 0.8174], ["O", 0.7315, 0.5729, 0.8057], ["O", 0.296, 0.6805, 0.746], ["O", 0.6522, 0.8217, 0.9641], ["O", 0.0002, 0.1008, 0.9057], ["O", 0.659, 0.5293, 0.9176], ["O", 0.1895, 0.8434, 0.9633], ["O", 0.6509, 0.3063, 0.9627], ["O", 0.1366, 0.3868, 0.7424], ["Al", 0.4697, 0.9191, 0.8843], ["O", 0.3303, 0.1655, 0.6483], ["O", 0.0325, 0.9975, 0.7724], ["Al", 0.7029, 0.0355, 0.7683], ["Al", 0.831, 0.6361, 0.9023], ["Al", 0.1948, 0.0593, 0.7912], ["O", 0.3577, 0.8548, 0.9178], ["O", 0.0184, 0.2137, 0.6957], ["O", 0.6244, 0.9787, 0.9125], ["O", 0.3555, 0.4675, 0.6996], ["O", 0.8644, 0.3302, 0.6981], ["O", 0.5115, 0.5163, 0.9656], ["Al", 0.4103, 0.8456, 0.7256], ["Dy", 0.4711, 0.3313, 0.9379], ["Al", 0.8451, 0.699, 0.6852], ["O", 0.4671, 0.4987, 0.6457], ["O", 0.3562, 0.6826, 0.6441], ["O", 0.8627, 0.8146, 0.91], ["Dy", 0.1834, 0.7136, 0.7835], ["Dy", 0.473, 0.3549, 0.681], ["Al", 0.7743, 0.1394, 0.8339], ["O", 0.5006, 0.543, 0.8386], ["O", 0.6596, 0.8485, 0.6464], ["O", 0.7008, 0.1485, 0.7988], ["O", 0.5357, 0.6944, 0.9185], ["O", 0.7533, 0.7876, 0.849], ["O", 0.8326, 0.6785, 0.6468], ["Dy", 0.2458, 0.1041, 0.8741], ["Dy", 0.7877, 0.9526, 0.8856], ["O", 0.4853, 0.9865, 0.6453], ["O", 0.9009, 0.09, 0.8422], ["Dy", 0.9963, 0.5065, 0.8653], ["O", 0.1694, 0.3694, 0.6457], ["O", 0.3058, 0.2259, 0.7733], ["O", 0.8124, 0.3106, 0.8461], ["O", 0.8551, 0.1949, 0.6469], ["Dy", 0.1556, 0.6589, 0.9336], ["Dy", 0.4281, 0.1276, 0.7403], ["O", 0.9188, 0.4386, 0.7568], ["Al", 0.0841, 0.6359, 0.6709], ["O", 0.0094, 0.4844, 0.9622], ["O", 0.6186, 0.9957, 0.8513], ["O", 0.3098, 0.9255, 0.7126], ["Dy", 0.1124, 0.1712, 0.7367], ["Dy", 0.624, 0.2854, 0.8771], ["Al", 0.2627, 0.5377, 0.7208], ["O", 0.8132, 0.6782, 0.9634], ["O", 0.6595, 0.3112, 0.6487], ["O", 0.1488, 0.0383, 0.829], ["Dy", 0.0019, 0.2897, 0.9311], ["Dy", 0.9006, 0.9313, 0.8125], ["O", 0.6804, 0.561, 0.7001], ["O", 0.5064, 0.9965, 0.9632], ["O", 0.8653, 0.1403, 0.749], ["O", 0.9976, 0.0007, 0.9635], ["Al", 0.6644, 0.1669, 0.9384], ["O", 0.2869, 0.1702, 0.7106], ["O", 0.3337, 0.1374, 0.9646], ["O", 0.1547, 0.8001, 0.6482], ["O", 0.1515, 0.4826, 0.8985], ["O", 0.9396, 0.8823, 0.6984], ["O", 0.3507, 0.6896, 0.9629], ["O", 0.9685, 0.6424, 0.6972], ["O", 0.4448, 0.7559, 0.6973], ["Al", 0.5221, 0.8693, 0.6664], ["O", 0.7718, 0.5351, 0.8666], ["O", 0.1599, 0.5322, 0.6877], ["O", 0.1865, 0.9891, 0.9156], ["O", 0.4049, 0.0299, 0.8652], ["Al", 0.0183, 0.9675, 0.9275], ["O", 0.5862, 0.2474, 0.7041], ["Dy", 0.4959, 0.3955, 0.7969], ["Al", 0.3258, 0.5261, 0.6644], ["Al", 0.6561, 0.6649, 0.9442], ["O", 0.3868, 0.3211, 0.8906], ["O", 0.998, 0.4891, 0.6455], ["Al", 0.6935, 0.6038, 0.8418], ["O", 0.9975, 0.6441, 0.901], ["O", 0.8114, 0.1648, 0.9621], ["O", 0.6143, 0.3449, 0.764], ["O", 0.0154, 0.0095, 0.646], ["O", 0.6563, 0.0283, 0.6878], ["O", 0.7912, 0.2795, 0.9082], ["O", 0.2832, 0.9629, 0.7827], ["Al", 0.9487, 0.3162, 0.7338], ["Al", 0.3338, 0.9948, 0.9398], ["O", 0.5361, 0.9827, 0.7505], ["Dy", 0.8513, 0.0064, 0.6772], ["Dy", 0.178, 0.9835, 0.6794], ["O", 0.5349, 0.2693, 0.8278], ["O", 0.5006, 0.1516, 0.9184]]}, "definitions": "The barrier for holes is the channel's valence edge less the insulator's, and that for electrons is the insulator's conduction edge less the channel's. By our own rule, the glass's valence edge passes over one filled level for every 20 anions, which in oxides usually puts it 0.2 to 0.7 eV under the highest, and with nitrogen can put it further. Its conduction edge passes over up to as many empty levels that are spread over fewer than ten atoms.", "run_times": ["r²SCAN and HSE06 on the channel's crystal in our DFT code (8 atoms): 8 s on 16 vCPUs (Intel Xeon).", "melt, quench and vibrations of the glass with PET-MAD, 6 runs (110 atoms): 908 to 1,233 s each on 4 vCPUs (Intel Xeon).", "r²SCAN relaxation of the glass in our DFT code, 6 runs (110 atoms): 151 to 735 s each on 16 vCPUs (AMD EPYC, Intel Xeon).", "levels of the glass in our DFT code, once with HSE06 and twice with dielectric-dependent PBE0, 6 runs (110 atoms): 207 to 403 s each on 16 vCPUs (AMD EPYC, Intel Xeon).", "melt and quench of the insulator on the channel with PET-MAD, 10 runs (280 atoms): 691 to 2,024 s each on 16 vCPUs (AMD EPYC, Intel Xeon).", "r²SCAN relaxation of the stack in our DFT code, 10 runs (376 atoms): 154 to 596 s each on 16 vCPUs (AMD EPYC, Intel Xeon)."]}